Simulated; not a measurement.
{"formula": "Ag2NiRhO4", "space_group": "P2/m", "property": "relaxed structure and formation energy", "method": {"name": "r²SCAN", "program": "dft", "known_error": "On oxides and halides in our tests, it missed measured formation enthalpies by 0.07 eV per atom and volumes by 1% on average. Its competing phases and elements may have used any of our builds. Put on one zero, their energies agreed within 0.13 meV per atom in nine of ten, but about one magnetic run in fifty ended in another state."}, "notes": ["A learned potential took the relaxation's first steps, and DFT finished it. No distortion of lower symmetry was looked for, except any that an order of spins or orbitals brings, so the crystal may be unstable against one.", "The hull is built from a list of measured and predicted phases of these elements, in the same method. Most of those were relaxed by a learned potential and then loosely by DFT, which in a few left the potential's cell as it was.", "In our tests the cohesive energies of 22 transition metals missed by 0.4 eV per atom on average, and a compound carries its elements' errors in proportion.", "The states at the Fermi level are averaged over about 0.1 eV.", "A label such as Ag1 counts that element's sites, in the structure's order.", "Our list of phases has no other structure of this formula, so none was compared.", "Without a U, r²SCAN can turn an insulating oxide or halide with moments into a metal.", "r²SCAN can give a metal moments that are too large, or that the real one lacks, and can choose the wrong order."], "values": {"formation_energy_eV_per_atom": -0.775, "energy_above_hull_meV_per_atom": 0, "cohesive_energy_eV_per_atom": 4.17, "band_gap_eV": 0.0, "states_at_fermi_level_per_eV_per_atom": 0.36, "unenhanced_sommerfeld_coefficient_mJ_per_K2_per_mol_of_atoms": 0.84, "density_g_per_cm3": 7.57, "volume_Å3_per_atom": 12.1, "magnetic_order": "ferromagnetic", "kind_of_order_is_decided_in_this_method": true, "net_moment_μB_per_formula_unit": 1.0, "dimensions_of_bonding": 3, "is_polar": false, "nearest_neighbours_Å": {"Ni–O": 1.98, "Rh–O": 2.01, "Ag–O": 2.07}, "neighbours": {"Ag1": "2 O at 2.12 Å (180° apart) and 6 Ag (2 at 2.99 and 4 at 3.01 Å)", "Ag2": "2 O at 2.07 Å (180° apart) and 6 Ag (2 at 2.99 and 4 at 3.01 Å)", "Ni": "6 O (4 at 1.98 and 2 at 2.03 Å) [NiO₆ octahedron, angles 82 to 98°]", "Rh": "6 O (4 at 2.01 and 2 at 2.02 Å) [RhO₆ octahedron, angles 82 to 98°]", "O1": "2 Ni at 1.98 Å, 1 Rh at 2.02 Å and 1 Ag at 2.12 Å", "O2": "2 Rh at 2.01 Å, 1 Ni at 2.03 Å and 1 Ag at 2.07 Å"}, "shortest_distances_of_other_pairs_Å": {"Ni–Ni": 2.99, "Rh–Rh": 2.99, "Ni–Rh": 3.01, "Ag–Ni": 3.54, "Ag–Rh": 3.54}, "lowest_mixture_of_other_formulas": [{"formula": "Ag3Ni2RhO6", "space_group": "C2/m", "share_of_atoms": 0.75, "formation_energy_eV_per_atom": -0.79, "structure_is_by_analogy": true}, {"formula": "AgRhO2", "space_group": "R-3m", "share_of_atoms": 0.25, "formation_energy_eV_per_atom": -0.718, "structure_is_from": "the Materials Project"}], "energy_above_that_mixture_meV_per_atom": -3}, "structure": {"cell": {"a": 5.229, "b": 2.994, "c": 6.409, "beta": 105.25}, "sites": [["Ag", "1a", 0, 0, 0], ["Ag", "1e", 0.5, 0.5, 0], ["Ni", "1f", 0, 0.5, 0.5], ["Rh", "1g", 0.5, 0, 0.5], ["O", "2m", 0.1117, 0, 0.3428], ["O", "2n", 0.3875, 0.5, 0.6661]], "relaxed_in": "r²SCAN", "before_relaxation": {"source": "a guess, made by putting other elements into another crystal's structure, and relaxing or resizing it with learned potentials", "space_group": "P2/m", "cell": {"a": 5.204, "b": 3.024, "c": 6.385, "beta": 105.78}, "sites": [["Ag", "1a", 0, 0, 0], ["Ag", "1e", 0.5, 0.5, 0], ["Ni", "1f", 0, 0.5, 0.5], ["Rh", "1g", 0.5, 0, 0.5], ["O", "2m", 0.1081, 0, 0.3404], ["O", "2n", 0.3872, 0.5, 0.6642]]}}, "notes_on_the_results": {"notes": ["Through its 6 O, Ni shares edges with 2 Ni and 4 Rh. Through its 6 O, Rh shares edges with 4 Ni and 2 Rh. That count leaves out Ag.", "The formation energy is relative to fcc Ag, ferromagnetic fcc Ni, fcc Rh and O₂ molecules.", "The relaxed crystal is itself among the listed phases, one built by analogy with a form of Na₂NiRhO₄."]}, "run_times": {"relaxation_and_ground_state": ["The learned potential PET-OMat, first guess at the structure, which DFT may not use (8 atoms): 9 s on 4 vCPUs (Intel Xeon).", "r²SCAN single point, 15 runs (8 atoms): from 5 s (270 k-points, light settings) to 10 s (360 k-points, spin-polarised, light settings) on 4 vCPUs (AMD EPYC), summing to 2.2 min.", "r²SCAN single point, 9 runs (spin-polarised): from 12 s (8 atoms, 880 k-points) to 3.8 min (32 atoms, 288 k-points) on 16 vCPUs, summing to 8.0 min.", "r²SCAN relaxation, 3 runs (spin-polarised): from 30 s (8 atoms, 360 k-points, 6 steps) to 87 s (32 atoms, 100 k-points, 8 steps) on 16 vCPUs, summing to 3.1 min.", "r²SCAN single point with band energies, 2 runs (8 atoms, 1,152 k-points, spin-polarised): 37 s (bands at 50 k-points) and 84 s (bands at 600 k-points) on 16 vCPUs (Intel Xeon).", "Together these used 3.6 vCPU-hours."]}}